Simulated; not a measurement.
{"formula": "GaAs", "space_group": "F-43m", "property": "the phonon spectrum, its stability, and the vibrational entropy and zero-point energy", "method": {"name": "harmonic phonons, starting from the crystal as relaxed in r²SCAN", "program": "dft", "settings": {"functional": "r2SCAN"}, "run_in": "r²SCAN", "as_run": ["Harmonic phonons with r²SCAN, by frozen waves at 8 distinct wavevectors, interpolated by phonopy from a superlattice that is at least 16 Å across. The LO–TO splitting is from Born charges and ε∞ found by perturbation theory with r²SCAN."], "by_quantity": ["standard entropy: r²SCAN, harmonic, at 298 K", "heat capacity: r²SCAN, harmonic, at constant volume, at 298 K", "highest phonon at Γ without LO–TO splitting: r²SCAN, harmonic"], "in_general": "Force constants come from frozen waves, after relaxing the crystal again if the functional is another, and the LO–TO splitting from Born charges. Anharmonicity is left out, so a structure that heat keeps stable can have imaginary modes. Soft modes depend strongly on the cell, and therefore on the functional. Nine in ten simple crystals' entropies lie within 6% of measured ones (76 tests; CRC Handbook; Robie and Hemingway, 1995). The DFT code gives the forces and Born charges. Our own scripts find the force constants and frequencies at the calculated wavevectors. phonopy interpolates between them, and the scripts sum over its modes."}, "notes": ["Harmonic phonons with r²SCAN, by frozen waves at 8 distinct wavevectors, interpolated by phonopy from a superlattice that is at least 16 Å across. The LO–TO splitting is from Born charges and ε∞ found by perturbation theory with r²SCAN.", "Dispersion: every mode's frequency in cm⁻¹ along three lines from Γ, in the reciprocal axes of the conventional cell, up to the wave that doubles the primitive cell. A point with * is interpolated. At ζ = 0 the modes have the field of a long wave along that line."], "structure": {"cell": {"a": 5.666}, "sites": [["Ga", "4a", 0, 0, 0], ["As", "4c", 0.25, 0.25, 0.25]], "relaxed_in": "r²SCAN", "starting_structure": "a measured one from the Crystallography Open Database"}, "values": {"has_no_imaginary_phonon_by_r²SCAN": true, "lowest_optical_phonon_at_Γ_(negative_if_imaginary)_by_r²SCAN_in_cm⁻¹": 265, "highest_phonon_at_Γ_without_the_LO_shift_by_r²SCAN_in_cm⁻¹": 265, "lowest_phonon_among_the_waves_that_double_the_cell_(negative_if_imaginary)_by_r²SCAN_in_cm⁻¹": 64, "most_imaginary_phonon_(negative_or_0_if_there_is_none)_by_r²SCAN_in_cm⁻¹": 0, "top_of_the_phonon_spectrum_by_r²SCAN_in_cm⁻¹": 287, "mean_phonon_frequency_by_r²SCAN_in_cm⁻¹": 182, "ratio_of_the_lowest_phonon_gap's_upper_edge_to_its_lower_(1_if_there_is_no_gap)_by_r²SCAN": 1, "zero-point_energy_by_r²SCAN_in_meV_per_atom": 33.8, "vibrational_entropy_at_298_K_by_r²SCAN_in_J/(K·mol_of_atoms)": 32.2, "harmonic_heat_capacity_at_298_K_by_r²SCAN_in_J/(K·mol_of_atoms)": 23.2}, "notes_on_the_results": {"notes": ["Stability: no mode is imaginary at the wavevectors that were calculated, and the interpolation finds none between them, though it can miss a weak instability to a uniform strain.", "At Γ the optical modes are at 265 (×3) cm⁻¹. That is without the field of a longitudinal wave, with which the highest is 287 cm⁻¹. No mode elsewhere is higher.", "On the zone's boundary, where a wave doubles the cell, the lowest mode at each point is 64 cm⁻¹ at L and 82 cm⁻¹ at X. The softest has 51% of its kinetic energy on Ga and 49% on As, and moves the atoms mostly across the wavevector.", "The spectrum has no gap wider than 6 cm⁻¹.", "The mean frequency is 182 cm⁻¹. By element it is 176 for Ga and 187 for As. At 298 K the root-mean-square displacement along one axis is 0.092 Å for Ga and 0.084 Å for As.", "The zero-point energy is 33.8 meV per atom, and the vibrational free energy, with it, is −17 meV per atom at 298 K, −146 at 600 K and −378 at 1000 K. At 298 K the entropy is 32.2 and the heat capacity at constant volume 23.2 J/(K·mol of atoms), which is 93% of 3R. These leave out anharmonicity and thermal expansion.", "Along (ζ, 0, 0), ζ = 0: 0 (×3), 265 (×2), 287; ζ = 1/4*: 42 (×2), 70, 261 (×2), 284; ζ = 1/2: 72 (×2), 132, 252 (×2), 276; ζ = 3/4*: 82 (×2), 185, 248 (×2), 260; ζ = 1: 82 (×2), 222, 237, 249 (×2).", "Along (ζ, ζ, 0), ζ = 0: as above; ζ = 1/4*: 44, 65, 99, 260, 261, 277; ζ = 1/2: 76, 106, 160, 234, 252, 268; ζ = 3/4*: 86, 108, 201, 214, 248, 263; ζ = 1: 82 (×2), 222, 237, 249 (×2).", "Along (ζ, ζ, ζ), ζ = 0: as above; ζ = 1/8*: 31 (×2), 69, 263 (×2), 283; ζ = 1/4: 53 (×2), 130, 259 (×2), 272; ζ = 3/8*: 63 (×2), 180, 254, 257 (×2); ζ = 1/2: 64 (×2), 209, 235, 257 (×2)."]}, "run_times": {"this_calculation": ["r²SCAN single point, 6 runs: from 7 s (2 atoms, 12×12×12 k-mesh) to 2.4 min (4 atoms, 864 k-points) on 4 vCPUs (Intel Xeon), summing to 7.3 min.", "r²SCAN single point, 10 runs (8 atoms, 432 k-points): 20 to 57 s each on 16 vCPUs (Intel Xeon), summing to 4.8 min.", "r²SCAN DFPT permittivity and Born charges with their ground state (2 atoms, 8×8×8 k-mesh, 10×10×10 non-uniform k-mesh for the field's response in a reduced basis): 1.9 min on 4 vCPUs (Intel Xeon).", "phonopy, phonon spectrum and thermal properties from given force constants (2 atoms): 2 s on 4 vCPUs (AMD EPYC).", "phonopy, phonon dispersion from given force constants (2 atoms): 2 s on 4 vCPUs (AMD EPYC).", "Together these used 1.9 vCPU-hours."]}}